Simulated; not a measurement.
{"formula": "Fe5Al8", "space_group": "I-43m", "property": "surface energy and work function", "of": {"face": "(1 1 0)", "termination": "Al, with Fe3Al2 at 0.17 Å beneath it as cut"}, "method": {"name": "r²SCAN on a slab", "program": "dft", "known_error": "In our r²SCAN tests on four faces of Fe and Ni, work functions were 0.25 to 1.0 eV too low, and Fe's mean surface energy matched measurement; other magnets' are untested."}, "notes": ["The slab was started in the crystal's magnetic order, and no other was tried at the face.", "The surface stress is rough: in our test on one face of a metal, it went from 0.8 to 1.9 N/m with the mesh and the thickness.", "The moments are sizes, for each element's outermost atoms, however deep those lie. Each is within a sphere whose radius is about 0.4 of its atom's shortest bond, so a change in that bond at the face changes the value by that alone.", "The cut breaks 32.8 Fe–Al (2.53 to 2.84 Å), 10.9 Al–Al (2.62 to 2.63 Å) and 3.6 Fe–Fe (2.48 Å) bonds per nm², for the two new faces together.", "The slab is bare and stoichiometric. A learned potential (PET-OMat) chose its cut and starting positions, from which r²SCAN relaxed it. A reconstruction may have been missed, and no other thickness was tried.", "The remaining notes are on the crystal's structure and ground state.", "r²SCAN puts the magnetic metals Cr, Fe and Co too low in energy beside many of their compounds, so one that has been made can seem unstable, most of all where that element is among its competing phases.", "r²SCAN can give a metal moments that are too large, or that the real one lacks, and can choose the wrong order."], "values": {"surface_energy_J_per_m2": 1.5, "work_function_eV": 4.37, "tensile_surface_stress_averaged_over_directions_N_per_m": 1.9, "outer_atoms_move_out_from_slab_middle_A": {"Al": -0.2}, "moment_within_spheres_of_topmost_atoms_μB": {"Fe": 2.5}, "their_moment_within_spheres_in_the_crystal_μB": {"Fe": 2.39}}, "structure": {"cell": {"a": 8.81}, "sites": [["Fe", "8c", 0.1687, 0.1687, 0.1687], ["Fe", "12e", 0.3592, 0, 0], ["Al", "8c", 0.3945, 0.3945, 0.3945], ["Al", "24g", 0.1893, 0.1893, 0.4619]], "relaxed_in": "r²SCAN", "starting_structure": "a calculated one from the Materials Project", "slab": {"atoms": 104, "thickness_A": 12.5, "surface_cell": {"a": 8.81, "b": 12.46, "gamma": 90.0}}}, "ground_state": {"method": "r²SCAN", "program": "dft", "energy_above_hull_meV_per_atom": 43, "magnetic_order": "antiferromagnetic"}, "run_times": {"this_property": ["The learned potential PET-OMat, first guess at the structure, which DFT may not use (52 atoms): 8 s on 4 vCPUs (Intel Xeon).", "The learned potential PET-OMat, screening and relaxations of candidate slabs, 6 runs: from 8 s (at most 96 atoms) to 4.1 min (at most 175 atoms, 4 faces) on 16 vCPUs (AMD EPYC), summing to 9.3 min.", "r²SCAN relaxation in a fixed cell, 3 runs (104 atoms, spin-polarised, cell with vacuum): from 39 min (15 k-points, 5 steps) to 1.9 h (25 k-points, 6 steps) on 16 vCPUs (AMD EPYC), summing to 3.8 h.", "r²SCAN relaxation in a fixed cell, 2 runs (156 atoms, 9 k-points, spin-polarised, cell with vacuum): 92 min (7 steps) and 3.3 h (13 steps) on 32 vCPUs (AMD EPYC).", "r²SCAN single point, 6 runs (spin-polarised): from 9.1 min (52 atoms, 380 k-points) to 3.5 h (156 atoms, 20 k-points, cell with vacuum) on 32 vCPUs (AMD EPYC), summing to 6.7 h.", "r²SCAN single point, 2 runs (52 atoms, spin-polarised): 4.2 min (392 k-points) and 33 min (385 k-points) on 16 vCPUs (AMD EPYC).", "Together these used 444 vCPU-hours.", "These runs were for 5 cuts of its faces together."]}}